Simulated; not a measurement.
{"step": "MoCl4* + H* → MoCl3* + HCl*", "face": "tetragonal MoSi₂(110)", "about": "Part of a network of reactions for the thermal atomic layer deposition of MoSi2 on itself. The slab was cut from the crystal at rev-vdW-DF2's lattice (a = 3.215, c = 7.867 Å), and is 6.8 Å thick, with its lowest 50% of atoms held and Mo and Si outermost. In rev-vdW-DF2 its surface energy is 8% above that of the lowest face that was tried, (112), at chemical potentials midway between those of the film's equilibria with its two neighbouring solids. In rev-vdW-DF2's tests of this slab with Cl, CO and an adatom, a finer k-mesh than the energies' moved an energy of adsorption by up to 0.005 eV (0.2%), a wider cell (where the site was the same) by 0.007 eV (0.3%), and more held layers by 0.04 eV (2.1%), where the percentages are of those energies' mean size. The film is taken to be this form of the crystal, though it may grow in another, or be amorphous.", "method": "Plane-wave PAW DFT in our DFT code. rev-vdW-DF2 made the structures and vibrations, from starts that learned potentials proposed, and r²SCAN+rVV10, optB88-vdW and RPBE are single points on those structures. optB88-vdW is close kin to rev-vdW-DF2, so their agreement shows little, and RPBE has no dispersion, so it binds large fragments too weakly. A star marks what is adsorbed. Each fragment is alone in its cell on a clean face, where a film that grows is crowded and rough. Energies are electronic, with no zero-point energy unless they say so. The slab is Mo28Si56, with its lowest 42 atoms held, in a cell of 1.25 nm² by 22.5 Å, with a dipole correction. Its k-mesh is 2×2 shifted for structures and 3×3 for energies, which are extrapolated from a Gaussian smearing of 0.2 eV. Each energy had a search for lower electronic states. rev-vdW-DF2's also tested for a magnet, and the other methods have spin only where it found one. Wavenumbers are with the slab held still, so by the reduced mass the stretch of a bond to one of its atoms is too low, by up to about half where that atom is much the lighter. Reactants and products are each at their lowest found, and apart, from runs that aren't among those timed here. For a metal complex that any cycle doses, a whole silane, H2, O2, O3 and N2O, that is only among the forms in which it lands from the gas. Atoms count as bonded within 1.22 times the sum of their covalent radii plus 0.1 Å, and hollows of different stacking aren't told apart.", "search": "The learned potential PET-MAD began 36 scans and 80 guesses with the bonds half made, and refined the lowest, which it also tried at 24 other places. Another learned potential climbed from 32 copies of the lowest tops. DFT tried 1 of the lowest paths, and a lower one may exist. Moves between sites and conformers are taken to be faster than the step. One calculator jumped between all these structures, which is the likely cause of any warning on its trajectory's energy.", "known_errors": ["Against 15 barriers of small molecules on Ru, Rh, Ir and NiAl, derived from measurements (three are those of functionals that match molecular beams, one of them RPBE), the mean absolute error was 0.41 eV (46% of the mean size) in rev-vdW-DF2, 0.50 (55%) in r²SCAN+rVV10, 0.35 (39%) in optB88-vdW and 0.16 (18%) in RPBE. On average rev-vdW-DF2 put the 7 from the gas 0.56 eV (77%) too low, the 5 splittings on the surface 0.29 eV (31%) too low and the 3 recombinations 0.28 eV (22%) too high. In rev-vdW-DF2, 29 differences between them of over 0.2 eV (0.87 on average) were 58% off, and 86% had the right sign. So rev-vdW-DF2 missed our pass mark (0.2 eV and 25%, with differences under 50% off and 85% right in sign). RPBE met it. Trends between faces are barely tested. No measured case had a halogen, a precursor or a large ligand, or was on Mo or a silicide.", "In all 26 whole reactions that were checked against tabulated enthalpies (of metal halides, carbonyls and RuO₄), all four methods put the way from the gaseous precursor to the film too far uphill, by a mean 1.6 to 1.9 eV a molecule (47% to 57% of the mean size). Their spread doesn't show this error, and how it's shared among the steps is unknown.", "A random 162 steps were searched again on PET-MAD alone, about three times as hard and from another seed. In rev-vdW-DF2 its top was over 0.1 eV lower (about 14% of a typical barrier) in 24, and that much higher in 11. Only 10 of the lower ones were converged saddles that lead to the products, and those were at most 0.5 eV lower.", "As a test of the program alone, VASP made r²SCAN+rVV10 single points on the same structures for 1099 steps of smaller fragments without spin. Its barriers differed from our DFT code's by a mean 0.004 eV (0.6% of their mean size), and by at most 0.03."], "outcome": "On the lowest proposed path DFT couldn't converge this step's saddle, so the barrier is only an estimate, which may be too high or too low. The top is no stationary point: DFT relaxed it with its reacting coordinates held where PET-MAD's path was highest, and with springs on any other bond within the adsorbate that was about to part. ", "reaction_energy_eV": {"rev-vdW-DF2": 1.56, "r²SCAN+rVV10": 1.49, "optB88-vdW": 1.57, "RPBE": 1.3, "range": "0.27 eV, 18% of their mean size (0.08 eV without RPBE)", "signs": "agree"}, "in_rev-vdW-DF2": {"apart": {"MoCl4*": "Mo to 2 Mo and 2 Si; Cl to 1 Mo (×4)", "H*": "H to 1 Mo", "MoCl3*": "Mo to 2 Mo and 2 Si; Cl to 1 Mo (×3)", "HCl*": "Cl to 1 Mo"}, "at_the_top": {"bonds_to_the_slab_Å": {"Mo1–Si(s)": [2.4, 2.49], "Mo1–Mo(s)": [3.06, 3.07], "Cl2–Mo(s)": [2.53], "Cl3–Mo(s)": [2.53], "Cl5–Mo(s)": [2.7]}, "own_bonds_Å": {"Mo1–Cl2": 2.38, "Mo1–Cl3": 2.38, "Mo1–Cl5": 2.58, "Cl4–H6": 1.31}, "bader_charge_e": -0.98, "bader_charges_e": {"Mo1": 0.78, "Cl2": -0.56, "Cl3": -0.55, "Cl4": -0.32, "Cl5": -0.57, "H6": 0.24}, "work_function_eV": {"clean": 4.45, "with_it": 5.02}, "d_band_centre_of_the_bonded_atoms_when_clean_eV": -0.11, "moment_of_the_cell_μB": 1.52, "largest_move_of_a_slab_atom_Å": 0.17, "wavenumbers_cm-1": "98i 19i 19 55 63 68 77 101 110 132 179 186 192 194 206 295 328 2581", "structure_Å": "Mo1 0.00 0.00 2.01; Cl2 0.12 2.32 2.52; Cl3 -0.66 -2.23 2.51; Cl4 -4.31 -1.56 3.72; Cl5 2.51 -0.47 2.40; H6 -4.40 -1.61 2.42; Si(s) 1.10 -0.20 -0.11; Si(s) -1.59 0.31 0.12; Mo(s) 0.21 2.30 -0.02; Mo(s) -0.65 -2.20 -0.01; Mo(s) 3.60 -0.68 -0.06"}}, "run_times": ["a search for a fragment's poses with the learned potential PET-MAD (89 atoms): 1,693 s on 16 vCPUs (Intel Xeon).", "a search for a step's saddles with the learned potential PET-MAD (90 atoms): 3,507 s on 16 vCPUs (AMD EPYC).", "rev-vdW-DF2 search for a saddle and its ends in our DFT code, with the learned potential PET-MAD choosing the steps, 2 runs (90 atoms): 1,508 to 2,719 s each on 16 vCPUs (AMD EPYC, Intel Xeon).", "rev-vdW-DF2 relaxation of a slab in our DFT code (84 atoms): 23 s on 16 vCPUs (AMD EPYC).", "rev-vdW-DF2 single point on a slab in our DFT code, with a search for lower electronic states, 3 runs (84 to 90 atoms): 35 to 324 s each on 16 vCPUs (AMD EPYC, Intel Xeon).", "r²SCAN+rVV10 single point on a slab in our DFT code, with a search for lower electronic states, 2 runs (84 to 90 atoms): 251 to 916 s each on 16 vCPUs (Intel Xeon).", "optB88-vdW single point on a slab in our DFT code, with a search for lower electronic states, 2 runs (84 to 90 atoms): 63 to 222 s each on 16 vCPUs (Intel Xeon).", "RPBE single point on a slab in our DFT code, with a search for lower electronic states, 2 runs (84 to 90 atoms): 101 to 190 s each on 16 vCPUs (Intel Xeon).", "searches for saddles and their ends with a learned potential, and not DFT (90 atoms): 37 s on one shared H100.", "rev-vdW-DF2 force constants of an adsorbate by finite differences in our DFT code (90 atoms): 1,479 s on 16 vCPUs (Intel Xeon)."]}